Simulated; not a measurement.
{"formula": "KSnVSe4", "space_group": "Pm", "property": "magnetic ground state among collinear orders", "method": {"name": "r²SCAN+rVV10", "program": "dft", "known_error": "On insulators without a U in our tests, it told rightly whether a magnet has a net moment or is an antiferromagnet in 124 of 135, missed measured ordered moments by 0.4 μB on average, and gave an order to 9 of 22 that really have none. Its competing phases and elements may have used any of our builds. Put on one zero, their energies agreed within 0.13 meV per atom in nine of ten, but about one magnetic run in fifty ended in another state."}, "notes": ["The moments are spins alone, and a site's is that within a sphere whose radius is about 0.4 of its atom's shortest bond.", "A label such as Se1 counts that element's sites, in the structure's order.", "The values with spin–orbit coupling rest on a further run, with no atom moved and the spins started along c. All the others leave it out.", "Without a U, the gap in r²SCAN+rVV10 of a compound with moments on an open d shell can be several times too narrow."], "caution": "Some of these results are doubtful; see the notes after them.", "values": {"magnetic_order": "antiferromagnetic", "kind_of_order_is_decided_in_this_method": true, "net_moment_μB_per_formula_unit": 0.0, "site_moments_μB": {"V": [1.75, -1.75], "Se1": [0.07, -0.07], "Se2": [0.07, -0.07]}, "with_spin_orbit": {"sizes_of_spin_moments_μB": {"V": 1.75}}, "without_it_on_the_same_k_points": {"sizes_of_spin_moments_μB": {"V": 1.75}}, "list_of_orders": [{"order": "the ground state's order (spins opposed in all of the V–V pairs at 3.77 Å, all at 6.62 Å and none at 8.15 Å)", "energy_meV_per_magnetic_atom": -41}, {"order": "spins opposed in all of the V–V pairs at 3.77 Å, all at 6.62 Å and all at 8.15 Å", "energy_meV_per_magnetic_atom": -41}, {"order": "spins opposed in none of the V–V pairs at 3.77 Å, all at 6.62 Å and all at 8.15 Å", "energy_meV_per_magnetic_atom": -39}, {"order": "spins opposed in none of the V–V pairs at 3.77 Å, all at 6.62 Å and none at 8.15 Å", "energy_meV_per_magnetic_atom": -39}, {"order": "parallel spins", "energy_meV_per_magnetic_atom": 0}]}, "structure": {"cell": {"a": 6.624, "b": 3.772, "c": 8.145, "beta": 106.6}, "sites": [["K", "1a", 0, 0, 0], ["Sn", "1b", 0.3414, 0.5, 0.4947], ["V", "1a", 0.8431, 0, 0.4924], ["Se", "1a", 0.2295, 0, 0.6878], ["Se", "1a", 0.4566, 0, 0.3013], ["Se", "1b", 0.7525, 0.5, 0.6766], ["Se", "1b", 0.9315, 0.5, 0.3072]], "relaxed_in": "r²SCAN+rVV10", "starting_structure": "a calculated one, made by putting other elements into a structure from the Materials Project or the Crystallography Open Database and relaxing it with the learned potential PET-OMat"}, "ground_state": {"method": "r²SCAN+rVV10", "program": "dft", "energy_above_hull_meV_per_atom": 17}, "notes_on_the_results": {"notes": ["By their coarse meshes of k-points, the list's energies can be several meV off.", "Spins are opposed in all of the V–V pairs at 3.77 Å. The spins form alternating (110) layers, 3.2 Å apart.", "This is the lowest state found from nine collinear starts. The list's distances and energies, per V, are from rougher runs with fewer k-points, on the structure relaxed from parallel spins. With the two compared states relaxed and with the full k-points, this state lies 41 meV per V below parallel spins. The list leaves out further states, from −22 up. In the list, the states at −39 and 0 are metals."]}}